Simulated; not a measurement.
{"formula": "YMnO3", "space_group": "P2_1/c", "property": "Bader charges", "method": {"name": "r²SCAN+U (U = 1.7 eV on Mn), with Bader's analysis of the density", "program": "our DFT code", "known_error": "In our tests on over 100 crystals, our DFT code's and VASP's mean charges of an element differed by 0.01 e in the median, and by about 0.3 e at most, in perchlorates, where our DFT code's match a calculation with all the electrons."}, "notes": ["Sites are numbered by element in the order of the structure's list, and are given only where an element's atoms differ by 0.05 e or more.", "A Bader charge is not an oxidation state: in a salt it's usually smaller, and in an alloy it also counts how the atoms share the space.", "Our own script averages the atoms' charges, and gives any maximum of the density on a bond between two like atoms of a non-metal or metalloid to those atoms.", "The remaining notes are on the crystal's structure and ground state.", "In our tests on oxides, the gap in r²SCAN with a U missed measured ones by 0.5 eV on average, and was about as often too wide as too narrow.", "r²SCAN+U can choose the wrong magnetic order, or give one to a crystal that really has none."], "values": {"mean_charges_e": {"Y": 2.23, "Mn": 1.77, "O": -1.33}, "charges_of_unlike_sites_e": {"O1": -1.39, "O2": -1.34, "O3": -1.28}, "mean_basin_volumes_Å3": {"Y": 12.9, "Mn": 9.0, "O": 13.8}}, "structure": {"cell": {"a": 5.607, "b": 6.613, "c": 6.83, "beta": 91.38}, "sites": [["Y", "4e", 0.153, 0.1563, 0.331], ["Mn", "4e", 0.388, 0.6989, 0.4319], ["O", "4e", 0.0846, 0.6698, 0.879], ["O", "4e", 0.2923, 0.0984, 0.0247], ["O", "4e", 0.4327, 0.6353, 0.1616]], "relaxed_in": "r²SCAN+U (U = 1.7 eV on Mn)", "starting_structure": "a calculated one from the Alexandria database"}, "ground_state": {"method": "r²SCAN+U", "program": "our DFT code", "energy_above_hull_meV_per_atom": 88, "magnetic_order": "antiferromagnetic"}, "notes_on_the_results": {"notes": ["The remaining notes are on the crystal's structure and ground state.", "The crystal lies 88 meV per atom above another structure of this formula, a measured one (COD 2011820) in space group P6_3cm."]}, "run_times": {"this_property": ["Our DFT code, r²SCAN+U single point with Bader charges (40 atoms, 72 k-points, spin-polarised): 80 s on 16 vCPUs (Intel Xeon)."]}}